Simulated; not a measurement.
{"formula": "Ca3Nb4O12F2", "space_group": "R-3m", "property": "orbital make-up of the electronic states", "method": {"name": "r²SCAN, with Löwdin's projections of the states", "program": "our DFT code", "known_error": "In our tests on 61 crystals, our DFT code and VASP agreed within 0.05 eV on a centre and 1 point on a share nine times in ten, but another choice of orbitals often changes a share by 10 to 60% of itself, and typically moves a centre by 0.1 eV, or by 0.3 for an early metal's d and 0.7 for a metal's p."}, "notes": ["Our DFT code projects the states on free atoms' orbitals, made orthogonal by Löwdin's method, and our own script averages over energy, so counts and shares are approximate.", "A shell's centre is the mean energy of the middle 80% of its filled states, over all its element's atoms, and its marks are the means around their 10% and 90% points. Its count includes its share of the bonds, so a formally empty shell has one too.", "What a shell has below the lowest energy that is counted, as in the 2s bands of N, O and F, is left out, so its count can be short.", "Energies are from the valence-band top, and states are counted down to −12 eV. A shell may have gaps between its marks, so its centre is a mean and needn't be a level. Weight in a distant band can pull a mark far out, and the centre too.", "The shares of the highest filled and the lowest empty state are means over any states that are degenerate with them. Those within 0.3 eV can differ, since a flatter band nearby can outweigh that state.", "The rest of the states lies in shells that aren't named, such as most elements' outer s, or in no orbital, as between the atoms. Most metals' empty p shells aren't projected on, so their neighbours' counts and shares take in part of that weight.", "The empty d shell of Ca is projected on for the shares, and not for the counts.", "The d shell of Ca is wide enough to take in part of the neighbours' states, so its weight in the filled states can be too high.", "The remaining notes are on the crystal's structure and ground state.", "In a wide-gap oxide of Ti, V, Nb, Ta, Mo or W, the gap in r²SCAN is typically 0 to 15% below the measured edge of absorption, by our tests."], "values": {"filled_shells": {"Nb 4d": {"electrons_per_atom": 2.5, "centre_eV": -3.77, "lower_mark_eV": -5.1, "upper_mark_eV": -1.7}, "O 2p": {"electrons_per_atom": 4.9, "centre_eV": -2.3, "lower_mark_eV": -4.6, "upper_mark_eV": -0.6}, "F 2p": {"electrons_per_atom": 5.8, "centre_eV": -3.74, "lower_mark_eV": -4.3, "upper_mark_eV": -3.2}}, "shares_within_0.3_eV_of_the_valence_band_top_percent": {"O 2p": 97, "Nb 4d": 1, "the rest": 1}, "shares_within_0.3_eV_of_the_conduction_band_bottom_percent": {"Nb 4d": 82, "O 2p": 13, "Ca 3d": 1, "the rest": 4}, "shares_of_the_highest_filled_state_percent": {"O 2p": 97, "Nb 4d": 1, "the rest": 1}, "shares_of_the_lowest_empty_state_percent": {"Nb 4d": 88, "O 2p": 7, "Ca 3d": 1, "the rest": 3}}, "structure": {"cell": {"a": 7.425, "c": 17.81}, "sites": [["Ca", "9d", 0.5, 0, 0.5], ["Nb", "3b", 0, 0, 0.5], ["Nb", "9e", 0.5, 0, 0], ["O", "18h", 0.1234, 0.8766, 0.6913], ["O", "18h", 0.1304, 0.8696, 0.4417], ["F", "6c", 0, 0, 0.1379]], "relaxed_in": "r²SCAN", "starting_structure": "a calculated one from the Materials Project"}, "ground_state": {"method": "r²SCAN", "program": "our DFT code", "energy_above_hull_meV_per_atom": 39, "magnetic_order": "none"}, "notes_on_the_results": {"notes": ["The remaining notes are on the crystal's structure and ground state.", "Another structure of this formula, in space group P4_332, lies 17 meV per atom below the crystal."]}, "run_times": {"this_property": ["Our DFT code, r²SCAN single point with density of states, 2 runs (21 atoms, 4×4×4 k-mesh, 9×9×9 k-mesh for the density of states): 21 s each on 16 vCPUs (AMD EPYC).", "Of these, the runs added for the analysis of the shells (methods run: r²SCAN) used 5.6 vCPU-minutes.", "Of these, the runs added for the analysis of the band edges (methods run: r²SCAN) used 5.6 vCPU-minutes.", "A calculation may also rest on runs that weren't added for it."]}}